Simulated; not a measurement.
{"formula": "ThPaNi2As2", "space_group": "P-3m1", "property": "optical response and colour of a metal", "method": {"name": "r²SCAN", "program": "dft", "known_error": "In our tests on 21 metals, its reflectance near 633 nm missed the measured one by 4 percentage points in the median, but by 19 to 28 in copper, TiN and AuAl₂, and in an earlier test by 38 in VN."}, "notes": ["The spectrum is that of independent particles, without local fields or spin–orbit coupling. The free electrons' damping isn't calculated, but taken as 0.1 eV. The transitions between bands are smeared by 0.1 eV, and their lifetimes, which would smooth peaks and dips, are left out.", "A reflectance is a flat surface's at normal incidence, and the colour is that of its mirror reflection in daylight. They and ε are means over polarisations. The film is free-standing and has that mean ε, and the sunlight is AM1.5G. The sphere is far smaller than the wavelength, and a value for a range is a mean over photon energy. The dip is the lowest clear local minimum from 390 to 750 nm, and its place is only rough.", "Correlation, which makes the electrons of a narrow f band heavier, is left out, so the real plasma energies are probably lower. r²SCAN misplaces the f levels of Pa, so the transitions from or to them are unreliable.", "The lowest plasmon is taken as the first energy at which ε₁ rises through zero with an ε₂ under 2, or under 5 if that zero is sharp. The strongest peak of energy loss can lie far higher. Over 8 eV ε₁ often grazes zero, so the plasmon can be many eV wide, and another zero could have counted. Its energy hasn't been tested against measurement.", "The remaining notes are on the crystal's structure and ground state.", "Few compounds of Pa have been made, so a missing competing phase is likelier than usual.", "DFT can miss strong correlation in the 5f bands of protactinium, so the real states at the Fermi level may be quite different."], "values": {"unscreened_plasma_energy_of_free_electrons_eV": 2.45, "least_unscreened_plasma_energy_over_polarisations_eV": 1.8, "polarisation_of_plasmon_and_onset": "along c", "lowest_plasmon_eV": 15.65, "interband_onset_eV": null, "reflectance_percent": {"450 nm": 43, "550 nm": 47, "633 nm": 45, "650 nm": 46}, "permittivity_at_633_nm": {"ε1": 9.3, "ε2": 18}, "dip_in_reflectance": {"wavelength_nm": 630, "reflectance_percent": 45}, "interband_ε2": {"0.5 eV": 35, "0.75 eV": 17, "1 eV": 18, "1.25 eV": 20, "1.5 eV": 21, "2 eV": 18, "3 eV": 14, "5 eV": 9.0}, "colour_CIELAB": {"L*": 74, "a*": -4, "b*": 3, "C*": 5}, "sunlight_absorbed_by_an_opaque_piece_percent": 51, "daylight_through_a_10_nm_film_percent": 23, "width_of_hyperbolic_range_eV": 0.0, "absorption_of_a_small_sphere_in_water_um2_per_um3": {"400 to 700 nm": 13, "700 to 1350 nm": 4.8}, "mean_interband_ε2_from_800_to_2500_nm": 20}, "structure": {"cell": {"a": 4.013, "c": 8.104}, "sites": [["Th", "1a", 0, 0, 0], ["Pa", "1b", 0, 0, 0.5], ["Ni", "2d", "1/3", "2/3", 0.286], ["As", "2d", "1/3", "2/3", 0.7507]], "relaxed_in": "r²SCAN", "starting_structure": "a calculated one from the Alexandria database"}, "ground_state": {"method": "r²SCAN", "program": "dft", "energy_above_hull_meV_per_atom": 0, "magnetic_order": "none"}, "notes_on_the_results": {"notes": ["The free electrons' plasma energy is 2.45 eV (1.8 across c and 3.4 along c). The plasmon is given for light polarised along c, where the crystal conducts best. That polarisation's ε₁ first rises through zero at 0.95 eV, but with an ε₂ of 13 that is too damped to count as a plasmon. The lowest zero that is sharp, or has little loss, is the plasmon at 15.65 eV.", "Up to 8 eV, the mean ε₂ of the transitions between bands has local peaks of 22 at 1.6 eV, 12 at 5.5 eV and 11 at 7.1 eV. For light polarised along c, the ε₂ of the transitions between bands is already over 1 at 0.3 eV, the lowest energy that is looked at, so no onset is given. A clear window, in which it stays under 1 just above the plasmon, is looked for only where the plasmon lies under 5 eV.", "At 633 nm, by axis, ε is 12 + 22i across c and 3.3 + 8.5i along c. Depending on the polarisation, it reflects 50% across c and 34% along c, a contrast of 17 points by the unrounded values.", "The absorption of a small sphere of it in water has no strong, clear peak between 0.5 and 5 eV, but rises to 36 μm² per μm³ by 5 eV. The sphere's plasmon needs ε₁ near −3.5 and a small ε₂.", "From 0.3 eV, the lowest energy that is looked at, to 0.95 eV, ε₁ is negative for one polarisation and positive for another, and that is the widest of several such stretches. But to count as hyperbolic it has to be larger in size than ε₂ in both, and no such range is 0.05 eV wide. Within that stretch it comes nearest at 0.75 eV, where ε is 14 + 17i across c and −15 + 20i along c."]}, "run_times": {"this_property": ["r²SCAN single point with independent-particle optics (6 atoms, 576 k-points, 114 bands, k·p interpolation between the k-points): 79 s on 4 vCPUs (Intel Xeon)."]}}